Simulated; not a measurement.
{"formula": "V8Fe", "space_group": "I4/mmm", "property": "magnetic moments under pressure", "method": {"name": "r²SCAN, from cells of slightly less and more volume with the shape and atoms relaxed, at 0 K", "program": "dft", "known_error": "In our tests of r²SCAN on three strongly magnetic metals, the net moment's fall with pressure was within 12% of the measured one in two of them, but three times too small in YFe₂, and in 29 crystals whose d ln m/d ln V was 1 or more, another meta-GGA found no magnetic order in half, and typically differed by a factor of two in the rest."}, "notes": ["The remaining notes are on the crystal's structure and ground state.", "r²SCAN puts the magnetic metals Cr, Fe and Co too low in energy beside many of their compounds, so one that has been made can seem unstable, most of all where that element is among its competing phases.", "r²SCAN can give a metal moments that are too large, or that the real one lacks, and can choose the wrong order."], "values": {"log_moment_slope_with_log_volume": 5.86, "hydrostatic_bulk_modulus_GPa": 170}, "structure": {"cell": {"a": 8.884, "c": 2.951}, "sites": [["V", "8h", 0.3361, 0.3361, 0], ["V", "8i", 0.333, 0, 0], ["Fe", "2a", 0, 0, 0]], "relaxed_in": "r²SCAN", "starting_structure": "a calculated one from the Open Quantum Materials Database"}, "ground_state": {"method": "r²SCAN", "program": "dft", "energy_above_hull_meV_per_atom": 2, "magnetic_order": "ferrimagnetic"}, "notes_on_the_results": {"notes": ["With 2% less and more volume (steps of 0.02 in ln V), and the shape and atoms relaxed, in the same magnetic order, the pressure changes by +3.56 and −3.26 GPa, which is a bulk modulus of 170 GPa. Each 1% of volume changes a by 0.33% and c by 0.34%.", "The integral of the spin density's size, which is 0.56 μB per atom, changes by −12.16% when squeezed and by +11.30% when stretched, so d ln m/d ln V is 5.86. The net moment changes by −0.188 and +0.184 μB per formula unit."]}, "run_times": {"this_property": ["r²SCAN relaxation in a fixed cell, 5 runs (9 atoms, 768 k-points, spin-polarised): from 19 s (2 steps) to 29 s (3 steps) on 16 vCPUs (AMD EPYC), summing to 2.0 min."]}}